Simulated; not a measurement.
{"formula": "NiRh4ZnGa2", "space_group": "P4/mmm", "property": "optical response and colour of a metal", "method": {"name": "r²SCAN", "program": "dft", "known_error": "In our tests on 21 metals, its reflectance near 633 nm missed the measured one by 4 percentage points in the median, but by 19 to 28 in copper, TiN and AuAl₂, and in an earlier test by 38 in VN."}, "notes": ["The spectrum is that of independent particles, without local fields or spin–orbit coupling. The free electrons' damping isn't calculated, but taken as 0.1 eV. The transitions between bands are smeared by 0.1 eV, and their lifetimes, which would smooth peaks and dips, are left out.", "A reflectance is a flat surface's at normal incidence, and the colour is that of its mirror reflection in daylight. They and ε are means over polarisations. The film is free-standing and has that mean ε, and the sunlight is AM1.5G. The sphere is far smaller than the wavelength, and a value for a range is a mean over photon energy.", "These are the figures of the magnetic order that is given, and can change much with that order. The plasma energy and colour can be far off if the moments are false.", "The lowest plasmon is taken as the first energy at which ε₁ rises through zero with an ε₂ under 2, or under 5 if that zero is sharp. The strongest peak of energy loss can lie far higher. Over 8 eV ε₁ often grazes zero, so the plasmon can be many eV wide, and another zero could have counted. Its energy hasn't been tested against measurement.", "The remaining notes are on the crystal's structure and ground state.", "r²SCAN can give a metal moments that are too large, or that the real one lacks, and can choose the wrong order."], "structure": {"cell": {"a": 4.207, "c": 5.949}, "sites": [["Ni", "1a", 0, 0, 0], ["Rh", "4i", 0, 0.5, 0.2466], ["Zn", "1d", 0.5, 0.5, 0.5], ["Ga", "1b", 0, 0, 0.5], ["Ga", "1c", 0.5, 0.5, 0]], "relaxed_in": "r²SCAN", "starting_structure": "a calculated one from the Open Quantum Materials Database"}, "values": {"unscreened_plasma_energy_of_free_electrons_eV": 4.38, "least_unscreened_plasma_energy_over_polarisations_eV": 4.26, "polarisation_of_plasmon_and_onset": "none, as they are those of the mean ε", "lowest_plasmon_eV": 19.3, "interband_onset_eV": null, "reflectance_percent": {"450 nm": 54, "550 nm": 57, "633 nm": 59, "650 nm": 58}, "permittivity_at_633_nm": {"ε1": -1.8, "ε2": 25}, "interband_ε2": {"0.5 eV": 27, "0.75 eV": 26, "1 eV": 41, "1.25 eV": 33, "1.5 eV": 30, "2 eV": 24, "3 eV": 14, "5 eV": 5.1}, "plasmonic_quality_−ε1/ε2_at_633_nm": 0.07, "colour_CIELAB": {"L*": 80, "a*": 0, "b*": 3, "C*": 3}, "sunlight_absorbed_by_an_opaque_piece_percent": 41, "daylight_through_a_10_nm_film_percent": 20, "width_of_hyperbolic_range_eV": 0.0, "absorption_of_a_small_sphere_in_water_um2_per_um3": {"400 to 700 nm": 15, "700 to 1350 nm": 4.3}, "mean_interband_ε2_from_800_to_2500_nm": 32}, "ground_state": {"method": "r²SCAN", "program": "dft", "energy_above_hull_meV_per_atom": 2, "magnetic_order": "ferromagnetic"}, "notes_on_the_results": {"notes": ["The free electrons' plasma energy is 4.38 eV (4.4 across c and 4.3 along c). The mean ε₁ first rises through zero at 0.72 eV, but with an ε₂ of 31 that is too damped to count as a plasmon. The lowest zero that is sharp, or has little loss, is the plasmon at 19.30 eV.", "Up to 8 eV, the mean ε₂ of the transitions between bands has local peaks of 41 at 1.0 eV and 7.2 at 6.2 eV. It is already over 1 at 0.3 eV, the lowest energy that is looked at, so no onset is given. A clear window, in which it stays under 1 just above the plasmon, is looked for only where the plasmon lies under 5 eV.", "Between 0.5 and 5 eV, a small sphere of it in water absorbs with its most prominent peak at 4.94 eV, where its cross-section for each volume is 75 μm² per μm³ and ε is −0.45 + 5.1i. The sphere's plasmon needs ε₁ near −3.5 and a small ε₂.", "From 1.64 eV to 1.87 eV, ε₁ is negative for one polarisation and positive for another, and that is the widest of several such stretches. But to count as hyperbolic it has to be larger in size than ε₂ in both, and no such range is 0.05 eV wide. Within that stretch it comes nearest at 1.66 eV, where ε is 0.52 + 29i across c and −0.52 + 30i along c."]}, "run_times": {"this_property": ["r²SCAN single point with independent-particle optics (8 atoms, 810 k-points, 405-point k-mesh for the optics, 124 bands, k·p interpolation between the k-points, spin-polarised): 2.1 min on 4 vCPUs (AMD EPYC)."]}}